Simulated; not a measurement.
{"formula": "PaCl3", "space_group": "Cmcm", "property": "Bader charges", "method": {"name": "r²SCAN+rVV10, with Bader's analysis of the density", "program": "our DFT code", "known_error": "In our tests on over 100 crystals, our DFT code's and VASP's mean charges of an element differed by 0.01 e in the median, and by about 0.3 e at most, in perchlorates, where our DFT code's match a calculation with all the electrons."}, "notes": ["Sites are numbered by element in the order of the structure's list, and are given only where an element's atoms differ by 0.05 e or more.", "A Bader charge is not an oxidation state: in a salt it's usually smaller, and in an alloy it also counts how the atoms share the space.", "Our own script averages the atoms' charges, and gives any maximum of the density on a bond between two like atoms of a non-metal or metalloid to those atoms.", "The values leave out spin–orbit coupling.", "The remaining notes are on the crystal's structure and ground state.", "Few compounds of Pa have been made, so a missing competing phase is likelier than usual.", "A partly filled 5f shell has several states in r²SCAN, and a calculation can end in one that is up to 0.1 eV per atom above the lowest, with another gap and another ranking of the magnetic orders.", "r²SCAN puts the filled 5f levels of protactinium too high and the empty ones too low, so the real gap may be much wider than r²SCAN's, as it was by 1.5 to 2 eV in our tests of three dioxides.", "r²SCAN+rVV10 can choose the wrong magnetic order, or give one to a crystal that really has none."], "caution": "The crystal's structure or ground state is in some doubt; see the notes after the results.", "structure": {"cell": {"a": 8.827, "b": 14.171, "c": 3.714}, "sites": [["Pa", "4c", 0, 0.2417, 0.25], ["Cl", "4c", 0, 0.8995, 0.25], ["Cl", "8g", 0.1868, 0.6556, 0.25]], "relaxed_in": "r²SCAN+rVV10", "starting_structure": "a calculated one from the Alexandria database"}, "values": {"mean_charges_e": {"Pa": 2.11, "Cl": -0.7}, "charges_of_unlike_sites_e": {"Cl1": -0.67, "Cl2": -0.72}, "mean_basin_volumes_Å3": {"Pa": 20.9, "Cl": 28.3}}, "ground_state": {"method": "r²SCAN+rVV10", "program": "our DFT code", "energy_above_hull_meV_per_atom": 34, "magnetic_order": "antiferromagnetic"}, "notes_on_the_results": {"notes": ["The basins leave out 9% of the cell, where the density is under 0.001 electrons per bohr³.", "The remaining notes are on the crystal's structure and ground state.", "The crystal lies 34 meV per atom above another structure of this formula, one built by analogy with a form of CeCl₃, in space group P6_3/m.", "The ground state's moments on protactinium are the spins alone, without the orbital moments that spin–orbit coupling brings. The real moments on protactinium, and their order, may be quite different, or they may vanish."]}, "run_times": {"this_property": ["Our DFT code, r²SCAN+rVV10 single point with Bader charges (16 atoms, 84 k-points, spin-polarised): 22 s on 16 vCPUs (Intel Xeon)."]}}